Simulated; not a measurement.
{"formula": "KMo2O2(PO4)(P2O7)", "space_group": "C2/c", "property": "magnetic ground state among collinear orders", "method": {"name": "r²SCAN+U (U = 2.7 eV on Mo)", "program": "dft", "known_error": "On oxides and halides with a U in our tests, it told rightly whether a magnet has a net moment or is an antiferromagnet in 158 of 184, missed measured ordered moments by 0.3 μB on average, and gave an order to 10 of 11 that really have none. Its competing phases and elements may have used one too. Put on one zero, their energies agreed within 0.13 meV per atom in nine of ten, but about one magnetic run in fifty ended in another state."}, "notes": ["The moments are spins alone, and a site's is that within a sphere whose radius is about 0.4 of its atom's shortest bond. That holds only a third to three quarters of a 4d or 5d ion's spin.", "A label such as O7 counts that element's sites, in the structure's order.", "The gap in r²SCAN+U may be too narrow, but a U on Mo or W can also open a gap in a crystal that is really a metal.", "A U can give moments to a compound with one d electron that really has none, as it does the metal SrVO₃, and VO₂, whose ions really pair."], "caution": "Some of these results are doubtful; see the notes after them.", "structure": {"cell": {"a": 10.799, "b": 14.078, "c": 8.886, "beta": 126.53}, "sites": [["K", "4c", 0.25, 0.25, 0], ["Mo", "8f", 0.2453, 0.0804, 0.671], ["P", "4e", 0, 0.9892, 0.25], ["P", "8f", 0.0572, 0.2955, 0.4391], ["O", "4e", 0, 0.2393, 0.25], ["O", "8f", 0.0522, 0.0515, 0.4188], ["O", "8f", 0.0872, 0.3429, 0.0986], ["O", "8f", 0.1255, 0.2258, 0.5965], ["O", "8f", 0.1337, 0.0746, 0.7926], ["O", "8f", 0.1713, 0.3701, 0.4655], ["O", "8f", 0.1748, 0.4732, 0.7698]], "relaxed_in": "r²SCAN+U (U = 2.7 eV on Mo)", "starting_structure": "a measured one from the Crystallography Open Database"}, "values": {"magnetic_order": "ferromagnetic", "kind_of_order_is_decided_in_this_method": false, "net_moment_μB_per_formula_unit": 2.0, "magnetisation_T": 0.086, "site_moments_μB": {"Mo": 0.43, "O7": -0.1}, "list_of_orders": [{"order": "spins opposed in all of the Mo–Mo pairs at 4.80 Å, none at 4.82 Å and half at 5.69 Å", "energy_meV_per_magnetic_atom": -0.6}, {"order": "spins opposed in all of the Mo–Mo pairs at 4.80 Å, none at 4.82 Å and none at 5.69 Å", "energy_meV_per_magnetic_atom": -0.1}, {"order": "spins opposed in all of the Mo–Mo pairs at 4.80 Å, none at 4.82 Å and all at 5.69 Å", "energy_meV_per_magnetic_atom": -0.1}, {"order": "parallel spins", "energy_meV_per_magnetic_atom": 0}]}, "ground_state": {"method": "r²SCAN+U", "program": "dft", "energy_above_hull_meV_per_atom": 0}, "notes_on_the_results": {"notes": ["By their coarse meshes of k-points, the list's energies can be several meV off.", "The lowest orders that were compared lie within 1 meV per magnetic atom of each other, so in this method the crystal would order only below about 10 K, if at all, unless other pairs of spins couple more strongly.", "The magnetic order is undecided, since the lowest states are too close to rank with confidence. One of them has opposed spins and no net moment, and the values are for another.", "No state is clearly lower than this one, of those found from 12 collinear starts. The list's distances and energies, per Mo, are from rougher runs with fewer k-points, on the structure relaxed from parallel spins. With the full k-points, and relaxed only where that promised a gain, the best other state lies 0.6 meV per Mo lower. That is so slight that parallel spins are shown by convention. The gap depends on the order: in r²SCAN+U and on the same k-points, another state, with opposed spins and no net moment, has a gap that is 0.13 eV wider. In the rougher runs, an opposed order at +0.2 meV per Mo has a gap in r²SCAN+U that is 0.30 eV wider than parallel spins'. The list leaves out further states, from 0.0 up.", "The electrons with a U may settle in several states, and this is the lowest that a search found in this cell."]}}